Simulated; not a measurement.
{"material": "amorphous Hf₈₅Al₁₅ oxide", "family": "amorphous high-κ oxides", "design": {"base": "Hf", "second": "Al", "second_percent": 15, "third": null, "third_percent": 0, "fourth": null, "fourth_percent": 0, "nitrogen": 0}, "nominal_atomic_percent": {"Al": 5.13, "Hf": 29.06, "O": 65.81}, "method": "The learned potential PET-MAD-S 1.6 cooled 6 melts of about 100 atoms (starting temperature 4300 to 4500 K) at 94 to 280 K/ps, with its pressure corrected to DFT's, to 45% of their starting temperature, and then to 300 K in a few ps. r²SCAN+rVV10 then relaxed each glass's atoms and volume at 0 K. Springs kept the hot anions from pairing. So fast a quench leaves more disorder than a real glass has, and the composition may really crystallise or unmix. VASP then calculated the cells in r²SCAN+rVV10 at one k-point, without spin. A cell counts as relaxed if no force is over 0.15 eV/Å. A learned potential proposes how the ions follow a strain or a field, and directions in which it slides are pinned. That can leave one cell's modulus a fifth too high. The moduli are Voigt's averages, an upper bound. Neighbours are counted within 1.32 times the cation's usual distance to its three nearest anions, and their means are over the cations. The mean bond length averages each kind of bond's median. The formation energy is from the elements' crystals and molecules, whose runs had their own cutoff and k-meshes, with no correction. The electrons' responses are plain r²SCAN's. The spectrum is of independent electrons on a finer mesh, with the empty bands raised by HSE06's shift. Tauc's line is fitted where α is 30,000 to 200,000 per cm, and no gap is given where it ends well below the cells' lowest transitions. The index is at 633 nm, from ε∞ in a finite field, with that spectrum's dispersion.", "check_against_measurements": {"summary": "Against measurements on dense films and bulk glasses of oxides and oxynitrides, this method's mean error, and its root-mean-square error in a change, were: density 1% low and 5% (45 cases); Young's modulus 18% low and 21% (29 cases); index 1% high and 3% (34 cases); dielectric constant κ 3% low and 37% (76 cases); Tauc gap 13% low and 23% (31 cases, and 1 with no value). Over amorphous materials of all sorts, they were 1% high and 2% for 50 bond lengths, and 1% high and 13% for 53 coordination numbers. No formation energy or thermal conductivity was compared.", "properties": {"density": {"bar": "met", "least_change_taken_as_resolved": "12%"}, "Young's modulus": {"bar": "missed, with an error in a change of 21% (23% among films), against a bar of 11% and 64% for predicting no change", "least_change_taken_as_resolved": "26%"}, "refractive index": {"bar": "missed, with an error in a change of 4.1% among films, against a bar of 3.5% and 19% for predicting no change", "least_change_taken_as_resolved": "7%"}, "dielectric constant κ": {"bar": "missed, with an error in a change of 37% (45% among films), against a bar of 15% and 90% for predicting no change", "least_change_taken_as_resolved": "57%"}, "Tauc gap": {"bar": "missed, with an error in a change of 23%, against a bar of 9% and 39% for predicting no change", "least_change_taken_as_resolved": "26%"}, "mean bond length": {"bar": "missed, with an error in a change of 2.7% among films, against a bar of 2% and 22% for predicting no change", "least_change_taken_as_resolved": "4%"}, "mean coordination number": {"bar": "missed, with an error in a change of 13% (15% among films), against a bar of 10% and 69% for predicting no change", "least_change_taken_as_resolved": "17%"}}}, "density_g_per_cm3": {"mean": 8.782, "standard_error": 0.073, "cells": 6}, "youngs_modulus_gpa": {"mean": 158.23, "standard_error": 7.118, "cells": 5}, "refractive_index": {"mean": 2.042, "standard_error": 0.005, "cells": 4}, "static_dielectric_constant": {"mean": 16.822, "standard_error": 0.208, "cells": 4}, "tauc_gap_ev": {"mean": 5.53, "standard_error": 0.062, "cells": 4}, "mean_coordination": {"mean": 6.186, "standard_error": 0.061, "cells": 6}, "mean_bond_length_angstrom": {"mean": 2.077, "standard_error": 0.005, "cells": 6}, "formation_energy_ev_per_atom": {"mean": -3.665, "standard_error": 0.008, "cells": 6}, "reuss_lower_bound_on_youngs_modulus_gpa": 149.991, "neighbours": {"Al": {"O": {"number": 4.833, "median_distance_angstrom": 1.825}}, "Hf": {"O": {"number": 6.42, "median_distance_angstrom": 2.11}}, "O": {"Al": {"number": 0.369, "median_distance_angstrom": 1.825}, "Hf": {"number": 2.842, "median_distance_angstrom": 2.11}}}, "spectrum": {"note": "Near and below the gap it includes the defect states that so fast a quench leaves.", "photon_energy_ev": [4.5, 5.0, 5.5, 6.0, 6.5, 7.0, 7.5, 8.0, 8.5], "epsilon_2": [0.0, 0.005, 0.032, 0.276, 1.028, 2.229, 3.669, 4.734, 5.159]}, "notes_on_the_results": {"remarks": ["1 of the 6 melts showed Bragg peaks at first, and ended amorphous only when cooled again, faster.", "Cell 6 gave no elastic constants. They came out unstable, which this method's noise can cause.", "HSE06's highest filled and lowest empty levels at Γ, which may be a defect's, lie 5.10, 4.99, 5.53, 5.77 eV apart in the cells. It puts the six levels on each side of the gap 1.12 eV further apart, on average, than r²SCAN does.", "Tauc's line is fitted to the cells' mean r²SCAN spectrum of independent electrons, raised by that much, where α is 30,000 to 200,000 cm⁻¹. α first reaches 10,000 cm⁻¹ at 5.70 eV and 100,000 cm⁻¹ at 6.40 eV.", "The cells' own indices are 2.056, 2.030, 2.042, 2.039, and those cells' mean density is 8.771 g/cm³."]}, "run_times": ["melt and quench on the learned potential PET-MAD-S 1.6, 2 runs (102 atoms): 5,685 to 7,528 s each on 4 vCPUs (AMD EPYC).", "r²SCAN+rVV10 relaxation in VASP, 6 runs (97 to 102 atoms): 261 to 987 s each on 16 vCPUs (AMD EPYC, Intel Xeon).", "r²SCAN response to a field in VASP, 4 runs (97 to 102 atoms): 830 to 1,935 s each on 16 vCPUs (AMD EPYC, Intel Xeon).", "r²SCAN+rVV10 force constants in VASP, 4 runs (97 to 102 atoms): 506 to 1,117 s each on 16 vCPUs (AMD EPYC).", "r²SCAN+rVV10 elastic constants in VASP, 5 runs (97 to 102 atoms): 752 to 1,141 s each on 16 vCPUs (AMD EPYC, Intel Xeon).", "HSE06 levels in VASP, 4 runs (97 to 102 atoms): 169 to 264 s each on 16 vCPUs (AMD EPYC, Intel Xeon).", "r²SCAN optical spectrum in VASP, 4 runs (97 to 102 atoms): 566 to 755 s each on 16 vCPUs (AMD EPYC, Intel Xeon).", "melt and quench on the learned potential PET-MAD-S 1.6 (with VASP's single points, to correct its pressure), 4 runs (97 to 102 atoms): 2,963 to 9,723 s each on 4 vCPUs (AMD EPYC, Intel Xeon).", "r²SCAN+rVV10 elastic constants in VASP, with no result: 1,196 s on 16 vCPUs (AMD EPYC)."]}